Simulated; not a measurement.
{"formula": "Y3CoZn", "space_group": "C2/m", "property": "relaxed structure and formation energy", "method": {"name": "r²SCAN", "program": "dft", "known_error": "On magnetic metals in our tests, it missed measured formation enthalpies by 0.08 eV per atom and volumes by 2% on average. Its competing phases and elements may have used any of our builds. Put on one zero, their energies agreed within 0.13 meV per atom in nine of ten, but about one magnetic run in fifty ended in another state."}, "notes": ["A learned potential took the relaxation's first steps, and DFT finished it. No distortion of lower symmetry was looked for, except any that an order of spins or orbitals brings, so the crystal may be unstable against one.", "The hull is built from a list of measured and predicted phases of these elements, in the same method. Most of those were relaxed by a learned potential and then loosely by DFT, which in a few left the potential's cell as it was.", "In our tests the cohesive energies of 22 transition metals missed by 0.4 eV per atom on average, and a compound carries its elements' errors in proportion.", "The states at the Fermi level are averaged over about 0.1 eV.", "A label such as Y1 counts that element's sites, in the structure's order.", "The formation energy is relative to hcp Y (ferromagnetic in r²SCAN, unlike the real metal; the moments lower that metal by about 40 meV per Y atom), ferromagnetic fcc Co (lower in r²SCAN than its usual form) and hcp Zn.", "Our list of phases has no other structure of this formula, so none was compared.", "r²SCAN puts the magnetic metals Cr, Fe and Co too low in energy beside many of their compounds, so one that has been made can seem unstable, most of all where that element is among its competing phases. In our tests, the formation energies of CoSb, Co₂P, Zr₂Co, HfCo₂, FeGe, FeSi and Cr₃Si lay about 0.1 to 0.2 eV per atom above measured ones, but those of Pt's alloys with Cr or Fe (CrPt₃, FePt, FePt₃ and Fe₃Pt) lay about as far below.", "r²SCAN can give a metal moments that are too large, or that the real one lacks, and can choose the wrong order."], "values": {"formation_energy_eV_per_atom": -0.122, "energy_above_hull_meV_per_atom": 89, "cohesive_energy_eV_per_atom": 3.83, "band_gap_eV": 0.0, "states_at_fermi_level_per_eV_per_atom": 0.9, "unenhanced_sommerfeld_coefficient_mJ_per_K2_per_mol_of_atoms": 2.13, "density_g_per_cm3": 5.37, "volume_Å3_per_atom": 24.2, "magnetic_order": "antiferromagnetic", "kind_of_order_is_decided_in_this_method": true, "net_moment_μB_per_formula_unit": 0.0, "dimensions_of_bonding": 3, "is_polar": false, "nearest_neighbours_Å": {"Co–Co": 2.27, "Zn–Zn": 2.54, "Y–Co": 2.76}, "neighbours": {"Y1": "2 Co at 2.76 Å (92° apart), 2 Zn at 3.06 Å and 8 Y at 3.37 to 3.65 Å", "Y2": "2 Co at 2.90 Å (46° apart), 4 Zn (2 at 3.22 and 2 at 3.29 Å) and 5 Y at 3.52 to 3.61 Å", "Y3": "4 Co (2 at 2.82 and 2 at 3.44 Å, the nearest two 48° apart), 2 Zn at 3.17 Å and 7 Y at 3.37 to 3.73 Å", "Co": "1 Co at 2.27 Å and 8 Y (6 at 2.76 to 2.90 and 2 at 3.44 Å)", "Zn": "1 Zn at 2.54 Å and 8 Y at 3.06 to 3.29 Å"}, "lowest_mixture_of_other_formulas": [{"formula": "Y2Zn", "space_group": "Pnma", "share_of_atoms": 0.6, "formation_energy_eV_per_atom": -0.273, "structure_is_from": "OQMD"}, {"formula": "YCo", "space_group": "R-3m", "share_of_atoms": 0.4, "formation_energy_eV_per_atom": -0.116, "structure_is_from": "the Materials Project"}], "energy_above_that_mixture_meV_per_atom": 89}, "structure": {"cell": {"a": 9.989, "b": 6.249, "c": 8.652, "beta": 116.34}, "sites": [["Y", "4i", 0.023, 0, 0.2321], ["Y", "4i", 0.2938, 0, 0.6726], ["Y", "4i", 0.3125, 0, 0.1306], ["Co", "4g", 0, 0.318, 0], ["Zn", "4h", 0, 0.2969, 0.5]], "relaxed_in": "r²SCAN", "before_relaxation": {"source": "a calculated one from the Alexandria database", "space_group": "C2/m", "cell": {"a": 9.989, "b": 6.224, "c": 8.623, "beta": 116.13}, "sites": [["Y", "4i", 0.0208, 0, 0.2275], ["Y", "4i", 0.2969, 0, 0.6757], ["Y", "4i", 0.3122, 0, 0.1314], ["Co", "4g", 0, 0.3127, 0], ["Zn", "4h", 0, 0.2936, 0.5]]}}, "run_times": {"relaxation_and_ground_state": ["The learned potential PET-OMat, first guess at the structure, which DFT may not use (10 atoms): 8 s on 4 vCPUs (Intel Xeon).", "r²SCAN single point, 2 runs (10 atoms): 20 s (196 k-points, light settings) and 34 s (48 k-points, spin-polarised) on 4 vCPUs (Intel Xeon).", "r²SCAN single point, 17 runs (spin-polarised): from 17 s (10 atoms, 192 k-points, light settings) to 7.2 min (40 atoms, 60 k-points, light settings) on 16 vCPUs (Intel Xeon), summing to 24 min.", "r²SCAN relaxation, 2 runs (spin-polarised): 85 s (10 atoms, 168 k-points, 9 steps) and 2.2 min (20 atoms, 100 k-points, 6 steps) on 16 vCPUs (Intel Xeon).", "r²SCAN single point with band energies (20 atoms, 200 k-points, bands at 164 k-points, spin-polarised): 3.0 min on 16 vCPUs (Intel Xeon).", "Together these used 8.3 vCPU-hours."]}}